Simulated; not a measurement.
{"formula": "MgHgTe2", "space_group": "Pmn2_1", "property": "quasiparticle band gap", "method": {"name": "G₀W₀ from r²SCAN, without phonons or spin–orbit coupling, but for the values that name the coupling", "program": "dft", "known_error": "In our tests on 16 semiconductors with heavy atoms, none an oxide, G₀W₀ from r²SCAN missed the measured band gap by 0.2 eV on average without spin–orbit coupling, and by 0.13 with it."}, "notes": ["For the gap with spin–orbit coupling, each band edge is moved as the coupling moves it in r²SCAN.", "The DFT code gives the quasiparticle levels, and our own scripts extrapolate them in plane waves and k-points and interpolate them onto a denser mesh of k-points.", "Coordinates of k are in the reciprocal axes of the conventional cell."], "caution": "Some of these results are doubtful; see the notes after them.", "structure": {"cell": {"a": 4.598, "b": 9.135, "c": 6.483}, "sites": [["Mg", "2a", 0, 0.1231, 0], ["Hg", "2a", 0, 0.6255, 0.0043], ["Te", "2a", 0, 0.3714, 0.2505], ["Te", "2a", 0, 0.8793, 0.2586]], "relaxed_in": "r²SCAN+rVV10", "starting_structure": "a calculated one from the Alexandria database"}, "values": {"band_gap_eV": 1.55, "gap_type": "indirect, but nearly direct", "valence_top_at": "zone-boundary point k = (0, 0.5, 0)", "conduction_bottom_at": "Γ", "least_direct_gap_eV": 1.58, "least_direct_gap_at": "Γ", "numerical_error_eV": 0.06, "quasiparticle_weight_at_valence_top": 0.76, "quasiparticle_weight_at_conduction_bottom": 0.79, "gap_between_the_same_states_in_r²SCAN_eV": 1.01, "gap_between_the_same_states_with_bare_exchange_eV": 5.8, "band_gap_with_spin_orbit_eV": 1.39, "gap_type_with_spin_orbit": "direct", "valence_top_with_spin_orbit_at": "Γ", "least_direct_gap_with_spin_orbit_eV": 1.39}, "ground_state": {"method": "r²SCAN+rVV10", "program": "dft", "energy_above_hull_meV_per_atom": 12, "band_gap_eV": 0.98, "band_gap_with_spin_orbit_eV": 0.8, "magnetic_order": "none"}, "notes_on_the_results": {"notes": ["G₀W₀ starts from r²SCAN without rVV10, whose gap on this structure is 1.01 eV.", "Other k-points, in another valley or along a flat band, lie so near an edge in energy that whether the gap is direct is too close to tell. Taken at face value, the valence band is 0.02 eV lower at Γ than at the zone-boundary point k = (0, 0.5, 0).", "On 64 k-points, with the screening and the empty bands cut off at 100 eV, G₀W₀'s gap is an unconverged 1.47 eV. Extrapolating the mesh, from 24 and 64 points, changes that by +0.02 eV. Extrapolating the basis, by runs with harder PAW files and cutoffs of up to 260 eV on a coarser mesh, and by a remainder that is fitted to higher cutoffs in small cells, changes it by +0.06 eV. The numerical error is about ±0.06 eV, mostly from the basis."]}, "run_times": {"this_property": ["G₀W₀@r²SCAN quasiparticle energies with their ground state, 3 runs (8 atoms): from 25 s (24 k-points, 680 bands, 100 eV screening cutoff) to 73 s (64 k-points, 680 bands, 100 eV screening cutoff) on 16 vCPUs (AMD EPYC), summing to 2.2 min.", "G₀W₀@r²SCAN quasiparticle energies with their ground state, 3 runs (8 atoms, 2 k-points): from 10 s (680 bands, 100 eV screening cutoff) to 34 s (1,372 bands, 165 eV screening cutoff) on 4 vCPUs (AMD EPYC), summing to 70 s.", "r²SCAN+rVV10 single point with band energies (8 atoms, 90 k-points, bands at 20 k-points): 15 s on 4 vCPUs (AMD EPYC).", "r²SCAN single point, 2 runs (8 atoms): 10 s (36 k-points) and 19 s (140 k-points) on 4 vCPUs (AMD EPYC).", "r²SCAN single point with band energies, 2 runs (8 atoms, 36 k-points): 16 s (bands at 15 k-points) and 27 s (bands at 78 k-points) on 4 vCPUs (AMD EPYC).", "r²SCAN+SOC single point with band energies (8 atoms, 36 k-points, with a search for the band edges over many further k-points): 14 s on 16 vCPUs (AMD EPYC).", "Together these used 50 vCPU-minutes."]}}